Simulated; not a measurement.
{"formula": "SrCa2In2Ge", "space_group": "Cmcm", "property": "optical response and colour of a metal", "method": {"name": "r²SCAN", "program": "dft", "known_error": "In our tests on 21 metals, its reflectance near 633 nm missed the measured one by 4 percentage points in the median, but by 19 to 28 in copper, TiN and AuAl₂, and in an earlier test by 38 in VN."}, "notes": ["The spectrum is that of independent particles, without local fields or spin–orbit coupling. The free electrons' damping isn't calculated, but taken as 0.1 eV. The transitions between bands are smeared by 0.1 eV, and their lifetimes, which would smooth peaks and dips, are left out.", "A reflectance is a flat surface's at normal incidence, and the colour is that of its mirror reflection in daylight. They and ε are means over polarisations. The film is free-standing and has that mean ε, and the sunlight is AM1.5G. The sphere is far smaller than the wavelength, and a value for a range is a mean over photon energy.", "The lowest plasmon is taken as the first energy at which ε₁ rises through zero with an ε₂ under 2, or under 5 if that zero is sharp. The strongest peak of energy loss can lie far higher. Over 8 eV ε₁ often grazes zero, so the plasmon can be many eV wide, and another zero could have counted. Its energy hasn't been tested against measurement."], "structure": {"cell": {"a": 4.571, "b": 11.782, "c": 13.56}, "sites": [["Sr", "4c", 0, 0.1554, 0.25], ["Ca", "8f", 0, 0.131, 0.5965], ["In", "8f", 0, 0.4198, 0.5823], ["Ge", "4c", 0, 0.4367, 0.25]], "relaxed_in": "r²SCAN", "starting_structure": "a calculated one from the Materials Project"}, "values": {"unscreened_plasma_energy_of_free_electrons_eV": 2.75, "least_unscreened_plasma_energy_over_polarisations_eV": 1.34, "polarisation_of_plasmon_and_onset": "along a", "lowest_plasmon_eV": 11.41, "interband_onset_eV": null, "reflectance_percent": {"450 nm": 48, "550 nm": 46, "633 nm": 48, "650 nm": 48}, "permittivity_at_633_nm": {"ε1": 3.7, "ε2": 20}, "interband_ε2": {"0.5 eV": 11, "0.75 eV": 11, "1 eV": 13, "1.25 eV": 13, "1.5 eV": 16, "2 eV": 19, "3 eV": 10, "5 eV": 5.7}, "colour_CIELAB": {"L*": 74, "a*": 1, "b*": -1, "C*": 1}, "sunlight_absorbed_by_an_opaque_piece_percent": 51, "daylight_through_a_10_nm_film_percent": 27, "width_of_hyperbolic_range_eV": 0.57, "absorption_of_a_small_sphere_in_water_um2_per_um3": {"400 to 700 nm": 18, "700 to 1350 nm": 6.8}, "mean_interband_ε2_from_800_to_2500_nm": 13}, "ground_state": {"method": "r²SCAN", "program": "dft", "energy_above_hull_meV_per_atom": 60, "magnetic_order": "none"}, "notes_on_the_results": {"notes": ["The free electrons' plasma energy is 2.75 eV (4.3 along a, 1.3 along b and 1.4 along c). The plasmon is given for light polarised along a, where the crystal conducts best. That polarisation's ε₁ first rises through zero at 1.86 eV, but with an ε₂ of 6.2 that is too damped to count as a plasmon. The lowest zero that is sharp, or has little loss, is the plasmon at 11.41 eV.", "Up to 8 eV, the mean ε₂ of the transitions between bands has a local peak of 20 at 1.9 eV. For light polarised along a, the ε₂ of the transitions between bands is already over 1 at 0.3 eV, the lowest energy that is looked at, so no onset is given. A clear window, in which it stays under 1 just above the plasmon, is looked for only where the plasmon lies under 5 eV.", "At 633 nm, by axis, ε is 0.71 + 6.5i along a, 11 + 25i along b and −0.29 + 28i along c. Depending on the polarisation, it reflects 33% along a, 53% along b and 59% along c, a contrast of 26 points.", "The absorption of a small sphere of it in water has no strong, clear peak between 0.5 and 5 eV, but rises to 82 μm² per μm³ by 5 eV. The sphere's plasmon needs ε₁ near −3.5 and a small ε₂.", "From 0.3 eV, the lowest energy that is looked at, to 0.87 eV the crystal is hyperbolic: ε₁ is negative for one polarisation and positive for another, and in both larger in size than ε₂. The loss matters least at 0.60 eV, where ε is −37 + 20i along a, 14 + 7.4i along b and 23 + 20i along c. Its upper end is set by the negative ε₁, and just beyond it ε is −13 + 13i along a."]}, "run_times": {"this_property": ["r²SCAN single point with independent-particle optics (12 atoms, 180 k-points, 129 empty bands): 42 min on 4 vCPUs (AMD EPYC)."]}}